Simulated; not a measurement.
{"formula": "ScFeGa3", "space_group": "Pm-3m", "property": "orbital make-up of the electronic states", "method": {"name": "r²SCAN, with Löwdin's projections of the states", "program": "our DFT code", "known_error": "In our tests on 61 crystals, our DFT code and VASP agreed within 0.05 eV on a centre and 1 point on a share nine times in ten, but another choice of orbitals often changes a share by 10 to 60% of itself, and typically moves a centre by 0.1 eV, or by 0.3 for an early metal's d and 0.7 for a metal's p."}, "notes": ["Our DFT code projects the states on free atoms' orbitals, made orthogonal by Löwdin's method, and our own script averages over energy, so counts and shares are approximate.", "A shell's centre is the mean energy of the middle 80% of its filled states, over all its element's atoms, and its marks are the means around their 10% and 90% points. Its count includes its share of the bonds, so a formally empty shell has one too.", "Energies are from the Fermi level, and states are counted down to −12 eV, or −17 for Sc 3d, Ga 4s and Ga 4p. A shell may have gaps between its marks, so its centre is a mean and needn't be a level. Weight in a distant band can pull a mark far out, and the centre too.", "Densities of states are of both spins, and are converged to about 5%, except beside narrow peaks and in dips. Those at the Fermi level are averaged over about 0.1 eV, so beside a steep edge they take in its tail.", "The rest of the states lies in shells that aren't named, such as most elements' outer s, or in no orbital, as between the atoms. Most metals' empty p shells aren't projected on, so their neighbours' counts and shares take in part of that weight.", "The d shell of Sc is wide enough to take in part of the neighbours' states, so its weight in the filled states and at the Fermi level can be too high.", "The remaining notes are on the crystal's structure and ground state.", "r²SCAN puts the magnetic metals Cr, Fe and Co too low in energy beside many of their compounds, so one that has been made can seem unstable, most of all where that element is among its competing phases.", "A non-collinear magnetic order, of which none was calculated, may be lower.", "r²SCAN can give a metal moments that are too large, or that the real one lacks, and can choose the wrong order."], "caution": "The crystal's structure or ground state is in some doubt; see the notes after the results.", "values": {"filled_shells": {"Sc 3d": {"electrons_per_atom": 2.1, "centre_eV": -2.32, "lower_mark_eV": -6.3, "upper_mark_eV": -0.5}, "Fe 3d": {"electrons_per_atom": 6.9, "centre_eV": -2.22, "lower_mark_eV": -4.0, "upper_mark_eV": -0.6}, "Ga 4s": {"electrons_per_atom": 1.1, "centre_eV": -6.91, "lower_mark_eV": -10.0, "upper_mark_eV": -2.7}, "Ga 4p": {"electrons_per_atom": 2.2, "centre_eV": -3.73, "lower_mark_eV": -8.3, "upper_mark_eV": -1.0}}, "states_at_the_fermi_level_per_eV_per_atom": 0.4, "mean_states_per_eV_per_atom_in_ranges_from_the_fermi_level": {"−1.5 to 0 eV": 0.58, "−0.3 to 0 eV": 0.35, "0 to 0.3 eV": 0.42, "0 to 1.5 eV": 0.47}, "shares_at_the_fermi_level_percent": {"Fe 3d": 49, "Ga 4p": 24, "Sc 3d": 18, "Ga 4s": 5, "the rest": 4}, "states_at_the_fermi_level_per_eV_per_atom_of_its_element": {"Sc 3d": 0.35, "Fe 3d": 0.98, "Ga 4s": 0.034, "Ga 4p": 0.16}}, "structure": {"cell": {"a": 6.158}, "sites": [["Sc", "3c", 0, 0.5, 0.5], ["Fe", "3d", 0.5, 0, 0], ["Ga", "1b", 0.5, 0.5, 0.5], ["Ga", "8g", 0.2149, 0.2149, 0.2149]], "relaxed_in": "r²SCAN", "starting_structure": "a calculated one, made by putting other elements into a structure from the Materials Project or the Crystallography Open Database and relaxing it with the learned potential PET-OMat"}, "ground_state": {"method": "r²SCAN", "program": "our DFT code", "energy_above_hull_meV_per_atom": 45, "magnetic_order": "antiferromagnetic", "kind_of_order_is_decided_in_this_method": false}, "notes_on_the_results": {"notes": ["Within 1.5 eV of the Fermi level the density of states, per eV and atom and averaged over about 0.1 eV, is highest (0.78) at −0.85 eV. Within 1.5 eV of the Fermi level it is lowest (0.28) at +0.55 eV.", "The remaining notes are on the crystal's structure and ground state.", "The magnetic order is undecided, since the lowest states are too close to rank with confidence.", "In its magnetic order, a distortion shifts atoms by up to 0.05 Å, which is averaged out in the structure that is given."]}, "run_times": {"this_property": ["Our DFT code, r²SCAN single point with density of states (30 atoms, 108 k-points, 726-point k-mesh for the density of states, spin-polarised): 3.5 min on 16 vCPUs (AMD EPYC)."]}}